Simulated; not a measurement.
{"formula": "Ru2TiSn", "space_group": "Fm-3m", "property": "surface energy and band edges", "of": {"face": "(1 1 1)", "termination": "half a plane of Ti, with Ru at 0.90 Å beneath it as cut"}, "method": {"name": "r²SCAN on a slab, with HSE06 for the band edges that are marked so", "program": "dft", "known_error": "In our tests on ten faces, ionisation energies were on average 0.4 eV off in HSE06 and 0.8 in r²SCAN, and up to 1.1 and 1.7 too low (MgO), and seven faces' affinities 0.3 and 0.4 eV off on average, and up to 0.9 and 1.2; the surface energy is untested."}, "notes": ["The band edges given are the crystal's own.", "The surface stress is rough: in our test on one face of a metal, it went from 0.8 to 1.9 N/m with the mesh and the thickness.", "The cut leaves half of one plane on each side, and a face that ends in a whole plane can have very different values.", "The cut breaks 23.6 Ru–Ti (2.71 Å), 17.7 Ti–Sn (3.13 Å) and 11.8 Ru–Sn (2.71 Å) bonds per nm², besides 17.7 Ru–Ru (3.13 Å) contacts, for the two new faces together.", "The slab is bare and stoichiometric. A learned potential (PET-OMat) chose its cut and starting positions, from which r²SCAN relaxed it, with its middle held. A reconstruction may have been missed.", "The values leave out spin–orbit coupling.", "The remaining notes are on the crystal's structure and ground state.", "In an intermetallic compound, boride, carbide or silicide of a transition metal, the gap in r²SCAN can be too wide as well as too narrow."], "caution": "Some of these results are doubtful; see the notes after them.", "structure": {"cell": {"a": 6.252}, "sites": [["Ru", "8c", 0.25, 0.25, 0.25], ["Ti", "4a", 0, 0, 0], ["Sn", "4b", 0.5, 0.5, 0.5]], "relaxed_in": "r²SCAN", "starting_structure": "a calculated one from the Materials Cloud three-dimensional crystals database, as copied in the data set Massive Atomic Diversity", "slab": {"atoms": 48, "thickness_A": 21.7, "surface_cell": {"a": 4.42, "b": 7.66, "gamma": 90.0}}}, "values": {"surface_energy_J_per_m2": 2.74, "ionisation_energy_eV": 2.9, "electron_affinity_eV": 2.76, "ionisation_energy_hse06_eV": 2.93, "electron_affinity_hse06_eV": 2.26, "work_function_eV": 3.42, "gap_at_face_eV": 0.0, "tensile_surface_stress_averaged_over_directions_N_per_m": -0.4, "outer_atoms_move_out_from_slab_middle_A": {"Ti": -0.34}}, "ground_state": {"method": "r²SCAN", "program": "dft", "energy_above_hull_meV_per_atom": 0, "magnetic_order": "none"}, "notes_on_the_results": {"notes": ["The face has states of its own at the Fermi level. Moments or a larger reconstruction could open a gap and lower the energy.", "In the slab's middle the Fermi level lies 0.5 eV under the crystal's gap. In a thick crystal, charge would pass between the face and the inside and bend the bands, so the ionisation energy and the affinity may be too low by about as much.", "The band edges in HSE06 rest on its gap for the crystal, of 0.67 eV. In our tests on eight semiconductors of Ru or Ir, HSE06's gaps were 0.3 eV wider than measured on average, and r²SCAN's were the nearer in six.", "HSE06 was run on a mesh that is coarse for a slab with no gap, so its band edges are less sure.", "Another cut of this face gives 2.83 J/m², as the mean of its two sides.", "Another cut of this face gives 2.74 J/m², as the mean of its two sides."]}, "run_times": {"this_property": ["The learned potential PET-OMat, first guess at the structure, which DFT may not use (4 atoms): 11 s on 4 vCPUs (Intel Xeon).", "The learned potential PET-OMat, screening and relaxations of candidate slabs, 3 runs (at most 128 atoms): from 24 s (1 face) to 77 s (8 faces) on 16 vCPUs, summing to 2.2 min.", "r²SCAN relaxation in a fixed cell, 17 runs (cell with vacuum): from 9 s (28 atoms, 20 k-points, 4 steps) to 4.7 min (48 atoms, 45 k-points, 7 steps) on 16 vCPUs, summing to 15 min.", "r²SCAN relaxation in a fixed cell (16 atoms, 25 k-points, cell with vacuum, 6 steps): 20 s on 4 vCPUs (AMD EPYC).", "r²SCAN single point, 18 runs: from 16 s (16 atoms, 169 k-points, cell with vacuum) to 4.3 min (48 atoms, 104 k-points, cell with vacuum) on 16 vCPUs, summing to 18 min.", "r²SCAN single point, 14 runs: from 8 s (4 atoms, 490 k-points) to 82 s (32 atoms, 15 k-points, cell with vacuum) on 4 vCPUs (AMD EPYC), summing to 6.9 min.", "HSE06 single point (4 atoms, 6×6×6 k-mesh): 5 s on 16 vCPUs (AMD EPYC).", "HSE06 single point with band energies (4 atoms, 6×6×6 k-mesh, bands at 2 k-points): 9 s on 16 vCPUs (Intel Xeon).", "r²SCAN single point with band energies, 2 runs (4 atoms, bands at 1 k-point): 4 s (6×6×6 k-mesh) and 5 s (7×7×7 k-mesh) on 4 vCPUs (AMD EPYC).", "HSE06 single point, 6 runs (cell with vacuum): from 51 s (16 atoms, 25 k-points) to 5.7 min (40 atoms, 16 k-points) on 16 vCPUs, summing to 15 min.", "Together these used 14 vCPU-hours.", "These runs were for 6 cuts of its faces together."]}}